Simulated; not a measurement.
{"material": "amorphous Ge₀.₆Al₀.₄O₁.₃₁N₀.₃₃ on Si", "family": "amorphous insulators on silicon, germanium and other cubic channels", "design": {"channel": "Si", "host": "Ge", "guest": "Al", "share": 0.4, "nitrogen": 0.2}, "what": "one cell of amorphous Ge₀.₆Al₀.₄O₁.₃₁N₀.₃₃", "formula": "Al18Ge27N14O60", "method": "Quenched from the melt with the learned potential PET-MAD, which also gave the vibrations, and relaxed with its cell in r²SCAN (our DFT code). The gap with vibrations is from one snapshot, so its difference from the gap at rest is noisy. A gap is at Γ. It passes over one filled level for every 20 anions, and up to as many empty ones that are spread over fewer than ten atoms. The optical permittivity is from r²SCAN in VASP.", "check_against_measurements": {"summary": "This method failed its check, against internal photoemission from one group on 12 channels and photoemission from seven groups on silicon. Between channels, a change in the insulator's conduction edge over the channel's valence edge was 0.68 eV off (root mean square), where 0.5 was allowed and predicting no change gives 0.70. A change of insulator was 0.69 eV off for electrons, against 0.64, and 0.87 for holes, against 0.92. Without silica, both were about twice as far off as predicting no change. Against internal photoemission, the conduction edges of insulators other than silica lay 0.5 eV too low on silicon, on average, and 0.5 eV too high on germanium. Barriers for holes were 0.7 eV too high on average, and Al₂O₃'s and HfO₂'s on silicon 0.9 to 2.3 eV too high. Nine of the alloy channels weren't compared, SiGe among them. The channel's gap, which the barrier for electrons subtracts, is unchecked, as are the density, the permittivity and the bonds.", "properties": {}}, "caveats": ["By our own rule, a cell is partly crystallised if its cations' strongest Bragg peak is over half a perfect crystal's. Glassy ones have 0.15 to 0.4 of it, and some lie between.", "The hybrid's gaps of these glasses can miss those of real films by about 2 eV either way. Silica's is 9.9 eV against a measured 8.9 (Afanas'ev and Stesmans, 2000)."], "quench_ps": 15.3, "partly_crystallised": false, "density_g_cm3": 3.412, "optical_permittivity_zz": 2.746, "gap_ev": {"r2scan": 3.038, "hse06": 4.095, "dielectric_dependent_pbe0": 5.941, "dielectric_dependent_pbe0_with_vibrations": 5.755}, "cations": {"Al": {"anions_around": 4.056, "median_bond_angstrom": 1.817}, "Ge": {"anions_around": 4.037, "median_bond_angstrom": 1.779}}, "largest_force_left_ev_angstrom": 0.027, "structure_from_learned_potential": {"lattice_angstrom": [[12.111, 0.0, 0.0], [0.0, 12.111, 0.0], [0.0, 0.0, 12.111]], "sites_fractional": [["O", 0.4964, 0.3305, 0.4576], ["Al", 0.1687, 0.3856, 0.469], ["Ge", 0.0406, 0.9324, 0.2122], ["Al", 0.7327, 0.8804, 0.7503], ["Ge", 0.9228, 0.7493, 0.0581], ["O", 0.4568, 0.4865, 0.9949], ["O", 0.2192, 0.4065, 0.0108], ["O", 0.6036, 0.9598, 0.7351], ["O", 0.1761, 0.5237, 0.7198], ["Ge", 0.0275, 0.5949, 0.24], ["N", 0.894, 0.3061, 0.6388], ["Ge", 0.7948, 0.1982, 0.6027], ["O", 0.2887, 0.4443, 0.3937], ["N", 0.6091, 0.1283, 0.9271], ["Ge", 0.2328, 0.1798, 0.3578], ["Ge", 0.8676, 0.7677, 0.3129], ["O", 0.617, 0.9053, 0.0258], ["Al", 0.1638, 0.7512, 0.4078], ["N", 0.2105, 0.3147, 0.6028], ["Ge", 0.1593, 0.9821, 0.4323], ["O", 0.0996, 0.3209, 0.8253], ["N", 0.8597, 0.2779, 0.2044], ["O", 0.2937, 0.6883, 0.4383], ["O", 0.4339, 0.2737, 0.9977], ["O", 0.6657, 0.3727, 0.3133], ["N", 0.3368, 0.6003, 0.8715], ["Ge", 0.3621, 0.1516, 0.0103], ["O", 0.4515, 0.9823, 0.3263], ["Ge", 0.6658, 0.7793, 0.9767], ["N", 0.9369, 0.64, 0.348], ["O", 0.6805, 0.186, 0.6955], ["O", 0.4943, 0.816, 0.5452], ["Ge", 0.2779, 0.6276, 0.7339], ["O", 0.8848, 0.5528, 0.5802], ["O", 0.5741, 0.1474, 0.3397], ["O", 0.9818, 0.7964, 0.9356], ["O", 0.0275, 0.2719, 0.066], ["O", 0.1398, 0.9356, 0.1033], ["Al", 0.5377, 0.0175, 0.0009], ["Ge", 0.9906, 0.0276, 0.6223], ["O", 0.1892, 0.7455, 0.732], ["O", 0.807, 0.4935, 0.1673], ["Ge", 0.2057, 0.3833, 0.732], ["Ge", 0.2005, 0.1669, 0.6318], ["Ge", 0.3231, 0.4572, 0.9292], ["O", 0.3829, 0.903, 0.73], ["Al", 0.4234, 0.6915, 0.5132], ["Al", 0.9835, 0.5902, 0.4867], ["Ge", 0.4965, 0.5863, 0.2817], ["O", 0.8364, 0.0823, 0.0504], ["O", 0.3661, 0.6209, 0.2349], ["O", 0.6815, 0.43, 0.6304], ["O", 0.0139, 0.0163, 0.9203], ["Al", 0.528, 0.4475, 0.1187], ["O", 0.8045, 0.4789, 0.7922], ["N", 0.0633, 0.1386, 0.684], ["Ge", 0.7434, 0.3622, 0.1933], ["Al", 0.8776, 0.0795, 0.9171], ["O", 0.3259, 0.3693, 0.813], ["O", 0.0311, 0.0138, 0.483], ["O", 0.2392, 0.1025, 0.5005], ["O", 0.5003, 0.0425, 0.5542], ["Al", 0.5792, 0.2714, 0.9604], ["Al", 0.0523, 0.8869, 0.8491], ["O", 0.5775, 0.5755, 0.7951], ["Al", 0.9835, 0.2494, 0.7524], ["Ge", 0.6175, 0.2764, 0.4097], ["N", 0.9304, 0.8341, 0.1866], ["O", 0.0582, 0.4567, 0.2261], ["O", 0.7162, 0.7795, 0.8443], ["O", 0.7867, 0.0023, 0.8232], ["Ge", 0.8297, 0.4425, 0.6494], ["O", 0.4014, 0.033, 0.9263], ["Ge", 0.6604, 0.4577, 0.7732], ["O", 0.1117, 0.87, 0.3317], ["Ge", 0.1442, 0.0258, 0.9918], ["Al", 0.3145, 0.9989, 0.8088], ["N", 0.7756, 0.7042, 0.0499], ["O", 0.1536, 0.6505, 0.2944], ["O", 0.7342, 0.7189, 0.2805], ["O", 0.5079, 0.6142, 0.4203], ["O", 0.6301, 0.3431, 0.0886], ["Ge", 0.1142, 0.8061, 0.6244], ["O", 0.1965, 0.9388, 0.8806], ["Al", 0.9769, 0.3616, 0.1655], ["Al", 0.9096, 0.1501, 0.1468], ["O", 0.9933, 0.0662, 0.2267], ["Al", 0.3995, 0.3562, 0.353], ["N", 0.0248, 0.8971, 0.6982], ["Al", 0.4483, 0.1112, 0.2589], ["O", 0.0674, 0.7143, 0.5203], ["O", 0.2909, 0.1167, 0.7319], ["O", 0.2022, 0.0474, 0.3082], ["O", 0.6796, 0.9558, 0.4218], ["Ge", 0.5519, 0.016, 0.4216], ["O", 0.8784, 0.8631, 0.4204], ["O", 0.2054, 0.8681, 0.5178], ["Ge", 0.7299, 0.6232, 0.1698], ["O", 0.7636, 0.8409, 0.6183], ["O", 0.9986, 0.6317, 0.1017], ["O", 0.4559, 0.0851, 0.1136], ["N", 0.3554, 0.2233, 0.2947], ["Ge", 0.6643, 0.0902, 0.7986], ["O", 0.4601, 0.431, 0.2452], ["N", 0.8454, 0.0537, 0.5896], ["Al", 0.1364, 0.2927, 0.9733], ["O", 0.8958, 0.2016, 0.8512], ["O", 0.6022, 0.3586, 0.8542], ["Al", 0.2749, 0.5805, 0.3375], ["O", 0.534, 0.7136, 0.9777], ["O", 0.1312, 0.2737, 0.3837], ["O", 0.73, 0.223, 0.4764], ["Ge", 0.4887, 0.9232, 0.6385], ["O", 0.0863, 0.4967, 0.4705], ["Ge", 0.7903, 0.9324, 0.5121], ["Ge", 0.4852, 0.6078, 0.8985], ["N", 0.5917, 0.5759, 0.1688], ["O", 0.3814, 0.6328, 0.6385], ["N", 0.2143, 0.1574, 0.9991]]}, "structure_after_r2scan": {"lattice_angstrom": [[12.295, -0.081, -0.2], [-0.081, 12.215, 0.16], [-0.2, 0.16, 11.682]], "sites_fractional": [["O", 0.4968, 0.334, 0.4572], ["Al", 0.1646, 0.3886, 0.4581], ["Ge", 0.0315, 0.9318, 0.2073], ["Al", 0.7295, 0.8848, 0.755], ["Ge", 0.9106, 0.7502, 0.0537], ["O", 0.4707, 0.4758, 0.998], ["O", 0.2318, 0.3939, 0.0216], ["O", 0.6002, 0.9594, 0.7439], ["O", 0.1759, 0.5232, 0.7114], ["Ge", 0.0223, 0.5953, 0.2356], ["N", 0.8932, 0.3081, 0.6363], ["Ge", 0.7972, 0.1974, 0.601], ["O", 0.283, 0.4474, 0.3865], ["N", 0.6076, 0.1281, 0.9324], ["Ge", 0.2249, 0.181, 0.3455], ["Ge", 0.867, 0.7694, 0.3158], ["O", 0.6094, 0.9027, 0.0308], ["Al", 0.1642, 0.751, 0.4046], ["N", 0.2047, 0.3158, 0.5968], ["Ge", 0.1581, 0.9817, 0.4264], ["O", 0.101, 0.3216, 0.8289], ["N", 0.8806, 0.2797, 0.2257], ["O", 0.2941, 0.6921, 0.4322], ["O", 0.4374, 0.2726, 0.9919], ["O", 0.6629, 0.3677, 0.2995], ["N", 0.3407, 0.5857, 0.8763], ["Ge", 0.364, 0.1515, 0.002], ["O", 0.4435, 0.985, 0.3286], ["Ge", 0.6564, 0.7788, 0.9809], ["N", 0.9393, 0.6434, 0.3479], ["O", 0.6844, 0.1815, 0.6925], ["O", 0.495, 0.8174, 0.5456], ["Ge", 0.2773, 0.6251, 0.7384], ["O", 0.8943, 0.5544, 0.5929], ["O", 0.5634, 0.1524, 0.3407], ["O", 0.9642, 0.802, 0.9272], ["O", 0.0475, 0.2553, 0.098], ["O", 0.1318, 0.9319, 0.1016], ["Al", 0.5345, 0.0168, 0.0061], ["Ge", 0.9928, 0.029, 0.6158], ["O", 0.1915, 0.7425, 0.7398], ["O", 0.8078, 0.5013, 0.1827], ["Ge", 0.2032, 0.3843, 0.7305], ["Ge", 0.1967, 0.1696, 0.6306], ["Ge", 0.335, 0.4413, 0.9367], ["O", 0.3797, 0.8989, 0.7289], ["Al", 0.4223, 0.6943, 0.5129], ["Al", 0.9862, 0.5891, 0.4911], ["Ge", 0.49, 0.5882, 0.2755], ["O", 0.8438, 0.09, 0.0549], ["O", 0.3623, 0.6238, 0.2219], ["O", 0.6849, 0.4358, 0.6204], ["O", 0.0144, 0.0169, 0.9165], ["Al", 0.5479, 0.4397, 0.1297], ["O", 0.7997, 0.4707, 0.7993], ["N", 0.0621, 0.1411, 0.681], ["Ge", 0.767, 0.3628, 0.1991], ["Al", 0.8815, 0.08, 0.9186], ["O", 0.3242, 0.3627, 0.8112], ["O", 0.0338, 0.0189, 0.4738], ["O", 0.2288, 0.1135, 0.4927], ["O", 0.5037, 0.0421, 0.557], ["Al", 0.5825, 0.2722, 0.9586], ["Al", 0.0472, 0.8883, 0.849], ["O", 0.5806, 0.573, 0.7956], ["Al", 0.9872, 0.2504, 0.7516], ["Ge", 0.6132, 0.2797, 0.4074], ["N", 0.921, 0.8368, 0.1828], ["O", 0.0643, 0.4633, 0.2213], ["O", 0.7089, 0.7799, 0.8469], ["O", 0.7852, 0.0048, 0.8276], ["Ge", 0.8304, 0.4422, 0.6528], ["O", 0.4008, 0.0311, 0.9237], ["Ge", 0.6576, 0.4563, 0.7677], ["O", 0.1085, 0.8702, 0.3299], ["Ge", 0.1458, 0.0259, 0.9892], ["Al", 0.3118, 0.9916, 0.8064], ["N", 0.7669, 0.7044, 0.0559], ["O", 0.1499, 0.6539, 0.2891], ["O", 0.7334, 0.7187, 0.294], ["O", 0.4991, 0.6152, 0.4197], ["O", 0.6464, 0.3436, 0.0836], ["Ge", 0.1176, 0.8059, 0.6268], ["O", 0.1933, 0.9372, 0.8794], ["Al", 0.0239, 0.3311, 0.2262], ["Al", 0.9233, 0.1592, 0.1486], ["O", 0.9966, 0.0642, 0.2339], ["Al", 0.3947, 0.3605, 0.352], ["N", 0.0279, 0.897, 0.692], ["Al", 0.4371, 0.1156, 0.2617], ["O", 0.0761, 0.7092, 0.5227], ["O", 0.2894, 0.1111, 0.7275], ["O", 0.206, 0.0472, 0.2989], ["O", 0.6789, 0.9642, 0.4113], ["Ge", 0.551, 0.0171, 0.4209], ["O", 0.8777, 0.8655, 0.424], ["O", 0.2072, 0.8707, 0.5194], ["Ge", 0.7279, 0.6231, 0.1823], ["O", 0.7557, 0.8494, 0.6191], ["O", 0.9941, 0.6389, 0.0941], ["O", 0.4532, 0.0879, 0.1153], ["N", 0.3474, 0.2296, 0.2917], ["Ge", 0.6621, 0.0898, 0.8031], ["O", 0.4575, 0.434, 0.2428], ["N", 0.8499, 0.0573, 0.5818], ["Al", 0.1392, 0.2885, 0.9866], ["O", 0.9038, 0.2031, 0.8542], ["O", 0.5948, 0.3505, 0.8378], ["Al", 0.2729, 0.5872, 0.3271], ["O", 0.5272, 0.7126, 0.9736], ["O", 0.1204, 0.2819, 0.3507], ["O", 0.7283, 0.2259, 0.4712], ["Ge", 0.4876, 0.9212, 0.6422], ["O", 0.0747, 0.4881, 0.4655], ["Ge", 0.7884, 0.9374, 0.5078], ["Ge", 0.4875, 0.5994, 0.8993], ["N", 0.592, 0.577, 0.1723], ["O", 0.3792, 0.6379, 0.6428], ["N", 0.2182, 0.1547, 0.9955]]}, "run_times": ["r²SCAN and HSE06 on the channel's crystal in our DFT code (8 atoms): 26 s on 16 vCPUs (Intel Xeon).", "melt, quench and vibrations of the glass with PET-MAD, 6 runs (119 atoms): 2,184 to 2,567 s each on 4 vCPUs (AMD EPYC).", "r²SCAN relaxation of the glass in our DFT code, 6 runs (119 atoms): 237 to 521 s each on 16 vCPUs (Intel Xeon).", "levels of the glass in our DFT code, once with HSE06 and twice with dielectric-dependent PBE0, 6 runs (119 atoms): 256 to 928 s each on 16 vCPUs (AMD EPYC, Intel Xeon).", "melt and quench of the insulator on the channel with PET-MAD, 10 runs (234 atoms): 526 to 2,603 s each on 16 vCPUs (AMD EPYC, Intel Xeon).", "r²SCAN relaxation of the stack in our DFT code, 10 runs (234 atoms): 200 to 549 s each on 16 vCPUs (AMD EPYC, Intel Xeon)."]}